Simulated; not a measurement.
{"material": "amorphous Si₆₆H₂₄O₁₀ at 2.247 g/cm³", "family": "covalent amorphous films", "design": {"base": "Si", "second": "O", "second_percent": 10, "third": "H", "third_percent": 24, "fourth": null, "fourth_percent": 0, "packing": 100}, "nominal_atomic_percent": {"H": 24.0, "O": 10.0, "Si": 66.0}, "method": "One cell of this glass, which learned potentials quenched from the melt and DFT then relaxed. One cell's values scatter about the glass's. Springs hindered gas molecules from forming while it was hot, and O from bonding to C or H. The density is an input. So fast a quench leaves far more dangling bonds than a real film has, and the composition may really crystallise or unmix. VASP then calculated the cells in r²SCAN+rVV10 at one k-point, without spin. A cell counts as relaxed if no force is over 0.15 eV/Å. A learned potential proposes how the ions follow a strain or a field, and directions in which it slides are pinned. That can leave one cell's modulus a fifth too high. The moduli are Voigt's averages, an upper bound. Neighbours are counted within 0.4 Å of the sum of their covalent radii but not across four-membered rings, and their means are over the atoms other than hydrogen. The mean bond length averages each kind of bond's median, and leaves out bonds to hydrogen. The formation energy is from the elements' crystals and molecules, whose runs had their own cutoff and k-meshes, with no correction. The electrons' responses are plain r²SCAN's. The spectrum is of independent electrons on a finer mesh, with the empty bands raised by HSE06's shift. The index is at 633 nm, from ε∞ in a finite field, with that spectrum's dispersion. A defect's absorption can pull a cell's index below √ε∞.", "check_against_measurements": {"summary": "Against measurements on deposited films, at their measured densities, this method's mean error, and its root-mean-square error in a change, were: Young's modulus 15% high and 31% (9 cases, and 4 with no value); index 31% high and 76% (10 cases, and 7 with no value); dielectric constant κ 4% low and 23% (13 cases, and 1 with no value). Over amorphous materials of all sorts, they were 1% high and 2% for 50 bond lengths, and 1% high and 13% for 53 coordination numbers. The index did no better than predicting no change. No formation energy or thermal conductivity was compared.", "properties": {"Young's modulus": {"bar": "missed, with an error in a change of 31%, against a bar of 22% and 143% for predicting no change", "least_change_taken_as_resolved": "37%"}, "dielectric constant κ": {"bar": "missed, with an error in a change of 23%, against a bar of 15% and 40% for predicting no change", "least_change_taken_as_resolved": "27%"}, "mean bond length": {"bar": "missed, with an error in a change of 2.7% among films, against a bar of 2% and 22% for predicting no change", "least_change_taken_as_resolved": "4%"}, "mean coordination number": {"bar": "missed, with an error in a change of 13% (15% among films), against a bar of 10% and 69% for predicting no change", "least_change_taken_as_resolved": "17%"}}, "failed": {"refractive index": "an error in a change of 76%, against a bar of 3.5% and 18% for predicting no change"}}, "atoms_in_the_cell": {"H": 30, "O": 12, "Si": 81}, "density_g_per_cm3": 2.247, "youngs_modulus_gpa": 79.881, "mean_coordination": 3.742, "mean_bond_length_angstrom": 2.216, "formation_energy_ev_per_atom": -0.207, "pressure_gpa": 4.386, "bulk_modulus_gpa": 60.76, "shear_modulus_gpa": 31.182, "failures": [], "structure_from_the_learned_potential": {"cubic_cell_side_angstrom": 12.266, "positions_angstrom": {"H": [[6.574, 2.905, 6.545], [10.188, 10.555, 10.778], [4.592, 5.76, 3.873], [9.185, 11.103, 1.307], [4.15, 7.623, 11.86], [8.075, 4.276, 9.763], [9.858, 8.261, 0.773], [2.498, 2.809, 12.163], [8.123, 9.098, 0.965], [10.113, 4.655, 8.579], [0.554, 9.488, 2.195], [8.886, 4.333, 2.161], [1.482, 11.445, 2.138], [8.142, 5.336, 12.046], [6.232, 11.566, 4.392], [3.127, 10.715, 0.432], [0.349, 3.169, 11.01], [8.777, 10.018, 8.788], [0.995, 1.086, 0.471], [1.146, 3.431, 1.159], [3.719, 1.143, 1.209], [4.893, 9.241, 0.133], [6.897, 2.767, 8.921], [5.019, 7.65, 10.128], [11.593, 11.126, 0.937], [4.955, 6.022, 1.804], [7.345, 5.021, 5.725], [3.838, 3.92, 2.089], [11.431, 4.904, 0.026], [9.511, 2.105, 2.443]], "O": [[6.885, 1.292, 11.196], [11.147, 2.495, 0.688], [8.626, 2.831, 0.107], [5.529, 11.554, 12.219], [7.783, 11.223, 11.087], [6.385, 3.838, 11.462], [9.352, 0.255, 9.352], [10.306, 2.476, 10.382], [6.327, 2.467, 1.368], [9.84, 0.47, 11.921], [11.924, 0.522, 9.495], [10.755, 2.139, 7.806]], "Si": [[5.299, 9.04, 1.534], [2.662, 11.153, 2.991], [0.582, 11.963, 6.455], [8.148, 8.049, 6.642], [12.003, 6.019, 0.816], [5.44, 5.683, 7.85], [4.112, 1.455, 7.764], [6.614, 2.704, 3.001], [1.826, 7.242, 3.37], [9.512, 0.866, 5.208], [3.581, 8.943, 3.057], [2.644, 4.214, 5.76], [9.979, 2.084, 11.948], [2.127, 10.087, 11.799], [0.245, 2.845, 7.724], [8.541, 11.332, 6.207], [4.0, 0.821, 10.008], [2.177, 6.703, 9.769], [11.194, 8.105, 0.147], [10.558, 1.335, 9.261], [10.93, 7.942, 10.142], [0.397, 1.821, 3.564], [9.954, 6.491, 5.979], [9.59, 4.306, 5.142], [8.025, 4.587, 3.353], [4.713, 1.808, 4.12], [0.383, 11.484, 8.721], [4.859, 4.479, 11.391], [0.18, 9.916, 0.819], [7.548, 5.761, 7.001], [11.517, 12.241, 4.581], [7.035, 2.562, 12.177], [4.221, 7.144, 6.481], [5.911, 11.28, 1.538], [8.406, 10.299, 4.133], [2.704, 7.817, 11.717], [10.23, 7.382, 3.847], [4.002, 3.817, 7.631], [1.975, 1.473, 6.822], [11.68, 3.905, 4.202], [1.985, 10.76, 5.126], [0.42, 4.522, 6.185], [3.944, 5.109, 1.203], [5.961, 10.655, 8.986], [8.117, 11.548, 2.226], [11.548, 9.463, 8.459], [7.129, 8.458, 4.615], [12.192, 6.135, 9.491], [8.766, 5.206, 8.855], [11.916, 5.956, 3.108], [3.355, 2.805, 10.96], [6.294, 12.036, 10.902], [2.813, 8.068, 8.011], [3.777, 10.132, 8.405], [9.389, 2.568, 6.713], [3.36, 6.034, 4.66], [2.464, 2.242, 4.646], [0.746, 8.889, 4.75], [10.029, 9.647, 6.689], [7.491, 6.574, 11.582], [4.888, 8.847, 5.039], [0.455, 3.897, 9.736], [8.753, 7.323, 9.866], [2.421, 11.355, 9.829], [8.018, 6.913, 3.151], [8.498, 1.337, 3.213], [4.277, 0.397, 2.376], [7.281, 2.169, 7.629], [5.611, 6.293, 10.134], [7.655, 9.035, 8.727], [10.782, 9.694, 4.426], [4.006, 10.663, 6.16], [5.42, 0.059, 5.459], [1.997, 6.407, 1.108], [7.268, 7.904, 1.192], [11.904, 6.391, 7.213], [0.761, 8.367, 7.002], [2.669, 4.428, 9.441], [9.275, 11.689, 10.802], [6.719, 12.2, 7.351], [0.384, 2.169, 1.274]]}}, "structure_relaxed_by_dft": {"cubic_cell_side_angstrom": 12.266, "positions_angstrom": {"H": [[6.519, 2.883, 6.549], [10.279, 10.557, 10.724], [4.686, 5.859, 3.911], [9.122, 11.084, 1.276], [3.931, 8.653, 11.06], [8.107, 4.237, 9.766], [9.891, 7.874, 0.802], [2.508, 2.799, 12.221], [8.118, 9.078, 0.964], [10.153, 4.696, 8.607], [0.492, 9.506, 2.198], [8.937, 4.286, 2.124], [1.442, 11.422, 2.228], [8.121, 5.285, 12.114], [6.122, 11.456, 4.325], [2.934, 10.772, 0.495], [0.311, 3.117, 10.935], [8.788, 9.991, 8.812], [0.956, 1.124, 0.42], [1.143, 3.474, 1.122], [3.741, 1.163, 1.133], [4.646, 8.862, 0.305], [6.928, 2.701, 8.943], [4.89, 7.524, 10.356], [11.329, 11.159, 1.183], [5.263, 5.877, 1.908], [7.363, 4.955, 5.735], [3.733, 4.031, 2.158], [11.95, 5.04, 12.097], [9.504, 2.024, 2.438]], "O": [[6.816, 1.136, 11.337], [11.135, 2.555, 0.673], [8.598, 2.741, 0.119], [5.515, 11.243, 12.146], [7.869, 11.138, 11.125], [6.413, 3.707, 11.369], [9.309, 0.279, 9.351], [10.268, 2.502, 10.37], [6.284, 2.52, 1.382], [9.899, 0.46, 11.898], [11.87, 0.551, 9.445], [10.693, 2.161, 7.761]], "Si": [[5.239, 8.897, 1.654], [2.674, 11.224, 3.025], [0.593, 11.999, 6.451], [8.163, 8.005, 6.636], [0.131, 6.132, 0.734], [5.45, 5.672, 7.912], [4.129, 1.492, 7.735], [6.598, 2.722, 3.016], [1.852, 7.23, 3.435], [9.491, 0.825, 5.17], [3.581, 9.002, 3.238], [2.697, 4.236, 5.722], [9.984, 2.079, 11.94], [1.847, 10.305, 11.847], [0.241, 2.874, 7.655], [8.558, 11.282, 6.194], [3.955, 0.862, 9.981], [2.084, 6.734, 9.811], [11.211, 8.074, 0.142], [10.507, 1.373, 9.234], [10.872, 7.917, 10.134], [0.412, 1.847, 3.547], [9.995, 6.471, 5.917], [9.611, 4.278, 5.107], [8.071, 4.552, 3.315], [4.72, 1.775, 4.108], [0.332, 11.502, 8.7], [4.907, 4.39, 11.451], [12.22, 10.007, 0.901], [7.556, 5.713, 7.004], [11.536, 12.265, 4.57], [7.013, 2.477, 12.197], [4.261, 7.168, 6.566], [5.84, 11.146, 1.504], [8.439, 10.257, 4.109], [2.628, 8.15, 11.558], [10.301, 7.335, 3.764], [3.948, 3.844, 7.673], [1.97, 1.507, 6.809], [11.711, 3.922, 4.173], [2.039, 10.811, 5.169], [0.471, 4.574, 6.134], [4.129, 5.155, 1.256], [5.963, 10.67, 8.947], [8.047, 11.494, 2.203], [11.521, 9.464, 8.476], [7.142, 8.431, 4.626], [12.126, 6.122, 9.451], [8.777, 5.19, 8.863], [12.018, 5.939, 3.01], [3.328, 2.825, 10.999], [6.352, 11.871, 10.92], [2.802, 8.08, 8.059], [3.74, 10.152, 8.521], [9.346, 2.548, 6.656], [3.44, 6.09, 4.701], [2.483, 2.251, 4.616], [0.805, 8.931, 4.771], [10.046, 9.608, 6.669], [7.455, 6.519, 11.638], [4.933, 8.897, 5.175], [0.414, 3.883, 9.681], [8.675, 7.304, 9.9], [2.341, 11.45, 9.855], [8.053, 6.877, 3.163], [8.447, 1.289, 3.186], [4.295, 0.412, 2.298], [7.252, 2.135, 7.614], [5.567, 6.222, 10.216], [7.651, 9.021, 8.701], [10.792, 9.639, 4.406], [4.001, 10.713, 6.283], [5.431, 0.021, 5.425], [2.374, 6.705, 1.096], [7.268, 7.884, 1.235], [11.934, 6.427, 7.176], [0.781, 8.419, 7.032], [2.632, 4.466, 9.494], [9.33, 11.67, 10.786], [6.748, 12.166, 7.298], [0.377, 2.213, 1.252]]}}, "run_times": ["melt and quenches on learned NEPs in LAMMPS, and an anneal on PET-MAD-S 1.6, 6 runs (118 to 123 atoms): 5,078 to 6,959 s each on 4 vCPUs (AMD EPYC).", "r²SCAN+rVV10 relaxation in VASP, 6 runs (118 to 123 atoms): 572 to 1,520 s each on 16 vCPUs (AMD EPYC, Intel Xeon).", "r²SCAN response to a field in VASP, with no result, 3 runs: 88 to 6,579 s each on 16 vCPUs (AMD EPYC, Intel Xeon).", "r²SCAN+rVV10 elastic constants in VASP, 6 runs (118 to 123 atoms): 813 to 3,540 s each on 16 vCPUs (AMD EPYC, Intel Xeon).", "HSE06 levels in VASP, 4 runs (118 to 123 atoms): 110 to 775 s each on 16 vCPUs (AMD EPYC, Intel Xeon).", "r²SCAN optical spectrum in VASP, 4 runs (118 to 123 atoms): 526 to 637 s each on 16 vCPUs (AMD EPYC, Intel Xeon).", "r²SCAN response to a field in VASP (123 atoms): 2,964 s on 16 vCPUs (AMD EPYC).", "r²SCAN+rVV10 force constants in VASP (123 atoms): 1,556 s on 16 vCPUs (AMD EPYC)."]}